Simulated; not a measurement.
{"material": "RuGa on AlAs(001)", "family": "metallic compounds on III–V and II–VI semiconductors", "design": {"semiconductor": "AlAs", "face": "(001)", "contact": "RuGa"}, "name": "RuGa on AlAs(001)", "semiconductor": "AlAs", "semiconductor_face": "(001)", "contact": "RuGa", "contact_structure": "relaxed from COD 1523920", "contact_space_group": "Pm-3m", "spin": "none, so any magnetic order is left out", "terminating_element": null, "segregated_element": null, "method": "Periodic cells of alternating semiconductor and contact, each with two interfaces and its own orientation of the contact, which takes the strain. The learned potential PET-MAD chose each cell's endings and arrangement. Our DFT code then relaxed all but the semiconductor's middle in r²SCAN (PAW, 480 eV). A barrier joins r²SCAN's Fermi level to the bulk's HSE06 band edges through the electrostatic potential in that middle, with spin–orbit coupling in the valence edge. It and the interface energy are means of the cell's two interfaces. The interface energy is against the bulk semiconductor and the strained contact, whose strain energy is the learned potential's, at the chemical potentials given, which are in the middle of any range that is left free, and against the pure element for any added atoms. That with no reservoir has each cell at the potentials that favour it least, of those that the two crystals allow. A relaxation has settled once its forces are under 0.12 eV/Å and the next step promises under 0.03 eV, or once they are under 0.35 eV/Å and two steps have gained under 0.03 eV.", "check_against_measurements": {"summary": "This method failed its comparison with measurements on such contacts. Against 47 published barriers of cleanly laid contacts on III–V crystals, nearly all pure metals and two on an antimony-covered face, it was 0.30 eV off (root mean square), and 0.19 eV too low on average. The difference between two contacts on one crystal was 0.22 eV off, which is worse than the 0.17 eV of predicting none, though the difference between two semiconductors under one metal did beat that. These compounds, the ordered alloys and interface energies are unchecked. So these values are this method's, and aren't known to be a real contact's.", "properties": {}}, "notes": ["arsenic's chemical potential is against its layers as r²SCAN relaxed them, which lie much further apart than in grey arsenic", "every interface is clean and at 0 K; the search lets the outer 3 to 4 Å of each crystal mix, which for a reactive metal can take up most or all of the contact, as that may be only 11 Å thick", "the search is short and can miss the lowest arrangement, and the barriers have no image lowering or band bending", "the k-mesh is shifted to leave out the zone's centre, so states at a band's very edge aren't sampled; a negative barrier means that the Fermi level lies in the band, and its size is rough", "VASP supplied the band edges' small steps from the k-mesh to the true extrema, and the spin–orbit shift"], "caution": "Some of these results are doubtful; see the notes after them.", "electron_barrier_eV": 1.02, "hole_barrier_eV": 0.97, "hse06_band_gap_eV": 1.99, "interface_energy_J_per_m2": 0.86, "interface_energy_with_no_reservoir_J_per_m2": 1.16, "values_are": "means over the cells", "cells_without_a_result": 0, "barrier_standard_error_eV": 0.14, "barrier_standard_error_is": "from these cells' scatter", "chemical_potentials_against_the_elements_eV": {"Al": -0.63, "As": -0.63, "Ru": -0.32, "Ga": -0.32}, "cells": [{"contact_face": "(100)", "contact_strains_percent": [-0.2, -0.2], "area_angstrom2": 80.6, "formula": "Al38As35Ga39Ru35", "electron_barrier_eV": 1.15, "hole_barrier_eV": 0.85, "interface_energy_J_per_m2": 0.95, "k_mesh": [4, 4, 1], "largest_force_eV_per_angstrom": 0.077, "relaxation_settled": true, "thickest_mixed_layer_angstrom": 1.5, "contact_atoms": 74, "contact_atoms_over_3.6_angstrom_from_the_semiconductors": 39, "structure_from_the_learned_potential": {"lattice_angstrom": [[4.014, 8.028, 0.0], [-8.028, 4.014, 0.0], [2.359, -5.015, 33.398]], "species": ["Ga", "Ga", "Ga", "Ga", "Ga", "Ga", "Ga", "Ga", "Ga", "Ru", "Ru", "Ru", "Ru", "Ru", "Ru", "Ru", "Ru", "Ga", "Ga", "Al", "Al", "Al", "Ga", "Ga", "Al", "Ga", "Al", "As", "As", "As", "As", "As", "Al", "Al", "Al", "Al", "Al", "As", "As", "As", "As", "As", "Al", "Al", "Al", "Al", "Al", "As", "As", "As", "As", "As", "Al", "Al", "Al", "Al", "Al", "As", "As", "As", "As", "As", "Al", "Al", "Al", "Al", "Al", "As", "As", "As", "As", "As", "Al", "Al", "Al", "Al", "Al", "As", "As", "As", "As", "As", "Al", "Al", "Al", "Al", "Al", "As", "As", "As", "As", "As", "Ga", "Ga", "Ga", "Ga", "Al", "Ga", "Al", "Al", "Ga", "Ga", "Ru", "Ru", "Ru", "Ru", "Ru", "Ru", "Ru", "Ru", "Ru", "Ga", "Ga", "Ga", "Ga", "Ga", "Ga", "Ga", "Ga", "Ga", "Ru", "Ru", "Ru", "Ru", "Ru", "Ru", "Ru", "Ru", "Ru", "Ga", "Ga", "Ga", "Ga", "Ga", "Ga", "Ga", "Ga", "Ga", "Ru", "Ru", "Ru", "Ru", "Ru", "Ru", "Ru", "Ru", "Ru"], "cartesian_positions_angstrom": [[-0.348, 8.005, -13.749], [-4.315, 6.692, -13.705], [2.383, 6.705, -13.72], [-2.931, 9.345, -13.71], [-2.928, 2.701, -13.715], [-5.669, 4.044, -13.68], [1.076, 3.998, -13.674], [-1.648, 5.383, -13.656], [-0.265, 1.334, -13.634], [1.651, 8.702, -12.26], [-0.903, 10.038, -12.203], [-4.912, 8.725, -12.21], [-0.913, 3.348, -12.169], [-3.639, 11.339, -12.179], [-3.634, 4.691, -12.16], [0.34, 6.032, -12.142], [-6.318, 6.014, -11.789], [-3.984, 6.806, -11.054], [-0.461, 7.981, -10.957], [-0.484, 1.23, -10.772], [2.354, 6.706, -10.77], [-2.888, 2.718, -10.75], [1.112, 4.207, -10.721], [-2.919, 9.363, -10.756], [-1.658, 5.369, -10.7], [-5.628, 3.812, -10.707], [-6.13, 6.048, -9.334], [-2.121, 7.954, -8.8], [2.182, 8.077, -8.696], [-2.037, 3.96, -8.64], [1.905, 4.204, -8.315], [-5.948, 3.909, -8.263], [0.01, 8.082, -7.314], [-3.97, 8.02, -7.132], [3.978, 7.968, -7.048], [-0.134, 3.978, -7.047], [-3.892, 4.043, -7.037], [0.024, 10.0, -5.71], [-4.002, 6.051, -5.655], [-4.004, 9.988, -5.653], [-0.015, 1.971, -5.645], [-0.035, 6.084, -5.746], [2.007, 6.021, -4.257], [-2.007, 2.007, -4.257], [-2.007, 6.021, -4.257], [-2.007, 10.034, -4.257], [-6.021, 6.021, -4.257], [2.007, 8.028, -2.838], [-2.007, 4.014, -2.838], [-2.007, 8.028, -2.838], [-6.021, 4.014, -2.838], [2.007, 4.014, -2.838], [-4.014, 8.028, -1.419], [4.014, 8.028, -1.419], [0.0, 4.014, -1.419], [0.0, 8.028, -1.419], [-4.014, 4.014, -1.419], [-4.014, 10.034, 0.0], [0.0, 2.007, 0.0], [0.0, 6.021, 0.0], [-4.014, 2.007, 0.0], [-4.014, 6.021, 0.0], [-2.007, 6.021, 1.419], [-2.007, 10.034, 1.419], [-6.021, 6.021, 1.419], [2.007, 6.021, 1.419], [-2.007, 2.007, 1.419], [-2.007, 8.028, 2.838], [-6.021, 4.014, 2.838], [2.007, 4.014, 2.838], [2.007, 8.028, 2.838], [-2.007, 4.014, 2.838], [0.0, 4.014, 4.257], [0.0, 8.028, 4.257], [-4.014, 4.014, 4.257], [-4.014, 8.028, 4.257], [0.0, 0.0, 4.257], [0.057, 6.026, 5.648], [-4.014, 2.041, 5.692], [-3.975, 6.004, 5.662], [-4.043, 10.038, 5.665], [-0.062, 1.976, 5.746], [-2.044, 10.134, 7.058], [-5.99, 5.871, 7.064], [-1.924, 6.012, 7.048], [2.014, 6.068, 7.138], [-2.098, 2.023, 7.26], [-1.804, 8.096, 8.325], [1.871, 3.892, 8.364], [-6.003, 3.952, 8.668], [-2.01, 4.195, 8.664], [2.039, 7.98, 8.714], [-3.96, 7.838, 9.315], [-0.607, 4.322, 10.725], [0.755, 7.12, 10.756], [-4.691, 3.055, 10.759], [-7.321, 4.336, 10.779], [-3.197, 5.485, 10.716], [-6.137, 7.089, 10.772], [-1.75, 8.363, 10.795], [-1.901, 1.573, 10.865], [-4.659, 9.839, 10.959], [-3.928, 7.637, 11.859], [-1.235, 6.329, 12.181], [0.041, 2.329, 12.182], [-5.283, 5.053, 12.197], [1.358, 5.075, 12.219], [-2.603, 10.359, 12.234], [0.092, 9.089, 12.244], [-2.629, 3.628, 12.26], [2.752, 7.702, 12.386], [-5.952, 7.058, 13.677], [-1.952, 8.337, 13.688], [-3.267, 5.701, 13.677], [-4.611, 9.655, 13.741], [-7.262, 4.364, 13.745], [-0.61, 4.338, 13.744], [-4.637, 3.036, 13.756], [0.71, 7.049, 13.772], [-1.933, 1.683, 13.82], [-2.614, 10.364, 15.225], [0.049, 9.038, 15.248], [2.746, 7.696, 15.288], [-3.944, 7.679, 15.144], [-1.284, 6.361, 15.211], [1.407, 5.019, 15.22], [-5.283, 5.04, 15.21], [-2.616, 3.698, 15.236], [0.081, 2.35, 15.233], [-7.277, 4.332, 16.728], [-4.621, 3.028, 16.728], [-1.968, 1.676, 16.725], [-4.613, 9.697, 16.723], [-1.953, 8.365, 16.71], [0.732, 7.028, 16.734], [-5.935, 7.036, 16.714], [-3.29, 5.691, 16.722], [-0.606, 4.373, 16.719], [-2.594, 10.359, 18.227], [0.046, 9.035, 18.267], [2.744, 7.708, 18.247], [-3.937, 7.703, 18.182], [-1.278, 6.382, 18.206], [1.404, 5.024, 18.217], [-5.304, 5.018, 18.235], [-2.606, 3.685, 18.216], [0.048, 2.34, 18.176]]}, "structure_relaxed_in_r2scan": {"lattice_angstrom": [[4.014, 8.028, 0.0], [-8.028, 4.014, 0.0], [2.352, -5.017, 33.427]], "species": ["Ga", "Ga", "Ga", "Ga", "Ga", "Ga", "Ga", "Ga", "Ga", "Ru", "Ru", "Ru", "Ru", "Ru", "Ru", "Ru", "Ru", "Ga", "Ga", "Al", "Al", "Al", "Ga", "Ga", "Al", "Ga", "Al", "As", "As", "As", "As", "As", "Al", "Al", "Al", "Al", "Al", "As", "As", "As", "As", "As", "Al", "Al", "Al", "Al", "Al", "As", "As", "As", "As", "As", "Al", "Al", "Al", "Al", "Al", "As", "As", "As", "As", "As", "Al", "Al", "Al", "Al", "Al", "As", "As", "As", "As", "As", "Al", "Al", "Al", "Al", "Al", "As", "As", "As", "As", "As", "Al", "Al", "Al", "Al", "Al", "As", "As", "As", "As", "As", "Ga", "Ga", "Ga", "Ga", "Al", "Ga", "Al", "Al", "Ga", "Ga", "Ru", "Ru", "Ru", "Ru", "Ru", "Ru", "Ru", "Ru", "Ru", "Ga", "Ga", "Ga", "Ga", "Ga", "Ga", "Ga", "Ga", "Ga", "Ru", "Ru", "Ru", "Ru", "Ru", "Ru", "Ru", "Ru", "Ru", "Ga", "Ga", "Ga", "Ga", "Ga", "Ga", "Ga", "Ga", "Ga", "Ru", "Ru", "Ru", "Ru", "Ru", "Ru", "Ru", "Ru", "Ru"], "cartesian_positions_angstrom": [[-0.368, 8.002, -13.746], [-4.314, 6.696, -13.697], [2.394, 6.693, -13.7], [-2.914, 9.338, -13.705], [-2.918, 2.72, -13.713], [-5.667, 4.051, -13.659], [1.106, 3.991, -13.665], [-1.65, 5.382, -13.662], [-0.242, 1.33, -13.63], [1.642, 8.706, -12.317], [-0.896, 10.017, -12.19], [-4.9, 8.715, -12.215], [-0.876, 3.353, -12.195], [-3.635, 11.334, -12.181], [-3.635, 4.694, -12.187], [0.326, 6.031, -12.138], [-6.291, 6.02, -11.727], [-3.947, 6.81, -11.018], [-0.463, 7.966, -10.943], [-0.488, 1.224, -10.798], [2.357, 6.724, -10.777], [-2.86, 2.733, -10.762], [1.126, 4.216, -10.701], [-2.919, 9.379, -10.735], [-1.653, 5.317, -10.69], [-5.63, 3.806, -10.7], [-6.126, 6.042, -9.288], [-2.131, 7.977, -8.766], [2.181, 8.068, -8.696], [-2.055, 3.962, -8.614], [1.891, 4.211, -8.307], [-5.945, 3.882, -8.261], [0.021, 8.086, -7.306], [-3.984, 8.033, -7.118], [3.974, 7.974, -7.057], [-0.149, 3.977, -7.037], [-3.895, 4.052, -7.02], [0.024, 10.002, -5.706], [-4.004, 6.062, -5.651], [-4.007, 9.999, -5.651], [-0.016, 1.969, -5.647], [-0.035, 6.088, -5.744], [2.007, 6.021, -4.257], [-2.007, 2.007, -4.257], [-2.007, 6.021, -4.257], [-2.007, 10.034, -4.257], [-6.021, 6.021, -4.257], [2.007, 8.028, -2.838], [-2.007, 4.014, -2.838], [-2.007, 8.028, -2.838], [-6.021, 4.014, -2.838], [2.007, 4.014, -2.838], [-4.014, 8.028, -1.419], [4.014, 8.028, -1.419], [0.0, 4.014, -1.419], [0.0, 8.028, -1.419], [-4.014, 4.014, -1.419], [-4.014, 10.034, 0.0], [0.0, 2.007, 0.0], [0.0, 6.021, 0.0], [-4.014, 2.007, 0.0], [-4.014, 6.021, 0.0], [-2.007, 6.021, 1.419], [-2.007, 10.034, 1.419], [-6.021, 6.021, 1.419], [2.007, 6.021, 1.419], [-2.007, 2.007, 1.419], [-2.007, 8.028, 2.838], [-6.021, 4.014, 2.838], [2.007, 4.014, 2.838], [2.007, 8.028, 2.838], [-2.007, 4.014, 2.838], [0.0, 4.014, 4.257], [0.0, 8.028, 4.257], [-4.014, 4.014, 4.257], [-4.014, 8.028, 4.257], [0.0, 0.0, 4.257], [0.063, 6.027, 5.647], [-4.03, 2.043, 5.678], [-3.976, 6.007, 5.657], [-4.043, 10.037, 5.663], [-0.069, 1.979, 5.742], [-2.053, 10.131, 7.058], [-5.991, 5.873, 7.052], [-1.926, 6.029, 7.036], [2.026, 6.062, 7.132], [-2.121, 2.048, 7.236], [-1.773, 8.097, 8.332], [1.86, 3.892, 8.364], [-5.999, 3.953, 8.653], [-2.01, 4.211, 8.632], [1.936, 8.013, 8.647], [-3.951, 7.793, 9.278], [-0.623, 4.295, 10.693], [0.759, 7.127, 10.748], [-4.703, 3.066, 10.75], [-7.296, 4.32, 10.789], [-3.176, 5.458, 10.705], [-6.15, 7.09, 10.767], [-1.752, 8.36, 10.804], [-1.875, 1.527, 10.82], [-4.668, 9.851, 10.959], [-3.941, 7.624, 11.8], [-1.222, 6.309, 12.178], [0.025, 2.326, 12.155], [-5.277, 5.073, 12.23], [1.344, 5.079, 12.208], [-2.607, 10.347, 12.241], [0.118, 9.104, 12.215], [-2.643, 3.613, 12.299], [2.77, 7.686, 12.448], [-5.954, 7.076, 13.663], [-1.954, 8.326, 13.656], [-3.258, 5.713, 13.668], [-4.609, 9.613, 13.739], [-7.24, 4.372, 13.747], [-0.61, 4.332, 13.739], [-4.655, 3.036, 13.76], [0.698, 7.053, 13.768], [-1.932, 1.68, 13.822], [-2.622, 10.349, 15.23], [0.029, 9.038, 15.246], [2.74, 7.694, 15.289], [-3.944, 7.664, 15.172], [-1.294, 6.367, 15.214], [1.411, 5.012, 15.231], [-5.281, 5.055, 15.238], [-2.618, 3.702, 15.24], [0.095, 2.351, 15.232], [-7.269, 4.316, 16.733], [-4.625, 3.038, 16.736], [-1.98, 1.675, 16.718], [-4.613, 9.697, 16.742], [-1.959, 8.357, 16.73], [0.726, 7.025, 16.737], [-5.936, 7.043, 16.74], [-3.28, 5.683, 16.749], [-0.607, 4.386, 16.724], [-2.586, 10.357, 18.242], [0.044, 9.036, 18.266], [2.742, 7.725, 18.263], [-3.936, 7.695, 18.212], [-1.268, 6.381, 18.234], [1.398, 5.03, 18.249], [-5.308, 5.016, 18.277], [-2.593, 3.677, 18.238], [0.034, 2.332, 18.162]]}}, {"contact_face": "(110)", "contact_strains_percent": [0.4, -5.3], "area_angstrom2": 96.7, "formula": "Al48As49Ga57Ru56", "electron_barrier_eV": 1.19, "hole_barrier_eV": 0.81, "interface_energy_J_per_m2": 0.72, "rough_electron_barriers_at_the_semiconductors_upper_and_lower_faces_from_the_field_in_its_middle_eV": [1.43, 0.94], "k_mesh": [4, 2, 1], "largest_force_eV_per_angstrom": 0.069, "relaxation_settled": true, "thickest_mixed_layer_angstrom": 0.5, "contact_atoms": 113, "contact_atoms_over_3.6_angstrom_from_the_semiconductors": 79, "structure_from_the_learned_potential": {"lattice_angstrom": [[8.028, 0.0, 0.0], [0.0, 12.041, 0.0], [-4.009, 1.002, 38.778]], "species": ["Ga", "Ga", "Ga", "Ga", "Ga", "Ga", "Ga", "Ga", "Ru", "Ru", "Ru", "Ru", "Ru", "Ru", "Ru", "Ru", "Ru", "Ru", "Ru", "Ru", "Ga", "Ga", "Ga", "Ga", "Ga", "Ga", "As", "Ga", "Ru", "Ru", "Ru", "Ru", "As", "As", "As", "As", "As", "As", "Al", "Al", "Al", "Al", "Al", "Al", "As", "As", "As", "As", "As", "As", "Al", "Al", "Al", "Al", "Al", "Al", "As", "As", "As", "As", "As", "As", "Al", "Al", "Al", "Al", "Al", "Al", "As", "As", "As", "As", "As", "As", "Al", "Al", "Al", "Al", "Al", "Al", "As", "As", "As", "As", "As", "As", "Al", "Al", "Al", "Al", "Al", "Al", "As", "As", "As", "As", "As", "As", "Al", "Al", "Al", "Al", "Al", "Al", "As", "As", "As", "As", "As", "As", "Al", "Al", "Al", "Al", "Al", "Al", "As", "As", "As", "As", "As", "As", "Al", "Al", "Al", "Al", "Al", "Al", "Ga", "Ga", "Ru", "Ru", "Ru", "Ru", "Ga", "Ga", "Ga", "Ga", "Ga", "Ga", "Ru", "Ru", "Ru", "Ru", "Ga", "Ga", "Ru", "Ru", "Ru", "Ru", "Ga", "Ga", "Ru", "Ru", "Ru", "Ru", "Ga", "Ga", "Ga", "Ga", "Ga", "Ga", "Ru", "Ga", "Ru", "Ga", "Ru", "Ga", "Ru", "Ga", "Ru", "Ga", "Ru", "Ga", "Ru", "Ga", "Ru", "Ga", "Ru", "Ga", "Ru", "Ga", "Ru", "Ga", "Ru", "Ga", "Ru", "Ga", "Ru", "Ga", "Ru", "Ga", "Ru", "Ga", "Ru", "Ga", "Ru", "Ga", "Ru", "Ga", "Ru", "Ga", "Ru", "Ga", "Ru", "Ga", "Ru", "Ga", "Ru", "Ga"], "cartesian_positions_angstrom": [[3.975, 4.017, -15.849], [0.03, 4.017, -15.848], [4.016, 7.021, -15.738], [8.016, 7.021, -15.738], [4.016, 1.008, -15.73], [8.015, 1.008, -15.73], [4.005, 10.034, -15.657], [8.025, 10.033, -15.657], [2.002, 2.506, -15.74], [2.003, 5.525, -15.742], [6.016, 2.553, -15.716], [6.017, 5.479, -15.718], [6.015, 11.535, -15.628], [6.016, 8.535, -15.633], [2.001, 11.536, -15.616], [2.002, 8.534, -15.621], [4.044, 2.536, -13.616], [4.045, 5.499, -13.618], [7.992, 5.5, -13.616], [7.994, 2.536, -13.617], [2.005, 1.04, -13.599], [2.004, 6.994, -13.6], [6.017, 0.969, -13.588], [6.018, 7.067, -13.588], [2.004, 10.037, -13.539], [6.018, 10.036, -13.536], [6.019, 4.017, -13.588], [2.002, 4.02, -13.45], [0.009, 8.486, -13.141], [3.998, 8.485, -13.141], [3.999, 11.592, -13.138], [0.009, 11.593, -13.138], [4.004, 1.477, -11.433], [4.007, 6.556, -11.435], [8.028, 6.557, -11.435], [8.027, 1.478, -11.433], [8.027, 10.037, -11.244], [4.012, 10.036, -11.244], [6.019, 6.19, -10.019], [6.016, 1.838, -10.017], [2.005, 6.19, -10.014], [2.002, 1.836, -10.011], [6.02, 10.033, -9.808], [2.006, 10.033, -9.807], [6.019, 4.013, -8.758], [2.006, 4.013, -8.751], [6.02, 8.031, -8.418], [6.02, 12.036, -8.418], [2.007, 8.032, -8.415], [2.006, 12.034, -8.414], [4.015, 4.015, -7.247], [8.024, 4.015, -7.247], [8.027, 8.013, -7.025], [4.014, 8.013, -7.025], [4.014, 0.013, -7.025], [8.026, 0.013, -7.025], [4.013, 2.061, -5.701], [4.014, 5.966, -5.7], [4.014, 10.034, -5.644], [8.028, 2.061, -5.702], [8.028, 5.966, -5.7], [8.027, 10.034, -5.644], [6.021, 10.034, -4.257], [6.021, 2.007, -4.257], [6.021, 6.021, -4.257], [2.007, 10.034, -4.257], [2.007, 2.007, -4.257], [2.007, 6.021, -4.257], [6.021, 0.0, -2.838], [6.021, 4.014, -2.838], [6.021, 8.028, -2.838], [2.007, 12.041, -2.838], [2.007, 4.014, -2.838], [2.007, 8.028, -2.838], [0.0, 8.028, -1.419], [0.0, 0.0, -1.419], [0.0, 4.014, -1.419], [4.014, 8.028, -1.419], [4.014, 0.0, -1.419], [4.014, 4.014, -1.419], [0.0, 10.034, 0.0], [0.0, 2.007, 0.0], [0.0, 6.021, 0.0], [4.014, 10.034, 0.0], [4.014, 2.007, 0.0], [4.014, 6.021, 0.0], [2.007, 6.021, 1.419], [2.007, 10.034, 1.419], [2.007, 2.007, 1.419], [6.021, 6.021, 1.419], [6.021, 10.034, 1.419], [6.021, 2.007, 1.419], [2.007, 8.028, 2.838], [2.007, 0.0, 2.838], [2.007, 4.014, 2.838], [6.021, 8.028, 2.838], [6.021, 0.0, 2.838], [6.021, 4.014, 2.838], [4.014, 4.014, 4.257], [4.014, 8.028, 4.257], [4.014, 0.0, 4.257], [8.028, 4.014, 4.257], [8.028, 8.028, 4.257], [8.028, 0.0, 4.257], [4.014, 6.021, 5.636], [4.014, 10.034, 5.636], [4.015, 2.006, 5.752], [8.028, 6.021, 5.636], [8.028, 10.034, 5.636], [8.029, 2.006, 5.752], [2.007, 10.011, 7.041], [6.021, 6.046, 7.04], [2.007, 6.045, 7.041], [6.021, 10.012, 7.042], [2.009, 2.006, 7.233], [6.023, 2.008, 7.233], [2.006, 8.028, 8.45], [6.019, 8.028, 8.45], [2.005, 4.149, 8.585], [6.019, 4.151, 8.584], [6.02, 11.904, 8.59], [2.006, 11.902, 8.59], [4.012, 8.029, 9.958], [8.025, 8.029, 9.958], [8.025, 4.802, 10.036], [4.011, 4.802, 10.036], [8.026, 11.248, 10.043], [4.013, 11.248, 10.043], [8.018, 1.997, 10.371], [4.005, 1.997, 10.371], [0.001, 6.487, 11.986], [4.004, 6.487, 11.986], [4.014, 9.56, 11.993], [8.017, 9.56, 11.993], [2.002, 8.03, 12.115], [6.016, 8.017, 12.115], [6.016, 5.025, 12.196], [2.002, 11.018, 12.206], [2.002, 5.012, 12.199], [6.016, 11.031, 12.21], [4.014, 3.51, 12.266], [8.018, 3.51, 12.266], [0.0, 0.489, 12.274], [4.004, 0.489, 12.274], [2.001, 2.004, 12.36], [6.015, 1.992, 12.361], [2.004, 6.533, 14.309], [6.018, 6.533, 14.309], [2.004, 9.511, 14.319], [6.018, 9.511, 14.32], [4.011, 8.024, 14.284], [8.025, 8.024, 14.284], [2.003, 3.524, 14.424], [6.017, 3.523, 14.425], [2.003, 0.476, 14.436], [6.017, 0.475, 14.436], [8.024, 5.04, 14.38], [4.011, 5.04, 14.38], [4.011, 11.003, 14.394], [8.024, 11.003, 14.394], [4.01, 1.997, 14.465], [8.024, 1.997, 14.465], [8.024, 6.533, 16.501], [2.004, 5.034, 16.539], [4.012, 6.533, 16.501], [6.018, 5.033, 16.542], [8.025, 9.52, 16.522], [2.004, 8.029, 16.508], [4.011, 9.52, 16.522], [6.018, 8.029, 16.511], [8.024, 0.483, 16.587], [2.004, 11.014, 16.564], [4.012, 0.483, 16.587], [6.018, 11.013, 16.568], [8.024, 3.516, 16.566], [2.004, 1.995, 16.581], [4.011, 3.516, 16.567], [6.018, 1.996, 16.584], [6.018, 6.532, 18.686], [8.025, 5.028, 18.693], [2.004, 6.533, 18.679], [4.011, 5.028, 18.693], [6.018, 9.53, 18.727], [8.025, 8.039, 18.7], [2.004, 9.532, 18.722], [4.011, 8.039, 18.7], [6.018, 0.489, 18.758], [8.024, 11.023, 18.748], [2.004, 0.487, 18.753], [4.012, 11.023, 18.748], [6.018, 3.508, 18.717], [8.025, 1.989, 18.734], [2.004, 3.508, 18.71], [4.011, 1.989, 18.734], [4.006, 6.532, 20.843], [6.019, 5.022, 20.854], [8.032, 6.532, 20.842], [2.005, 5.022, 20.852], [4.013, 9.533, 20.932], [6.019, 8.032, 20.894], [8.024, 9.533, 20.932], [2.005, 8.04, 20.88], [4.012, 0.494, 20.945], [6.018, 11.031, 20.933], [8.023, 0.494, 20.945], [2.004, 11.031, 20.922], [4.006, 3.504, 20.854], [6.019, 1.999, 20.909], [8.032, 3.504, 20.854], [2.005, 1.991, 20.896]]}, "structure_relaxed_in_r2scan": {"lattice_angstrom": [[8.028, 0.0, 0.0], [0.0, 12.041, 0.0], [-4.012, 1.002, 38.76]], "species": ["Ga", "Ga", "Ga", "Ga", "Ga", "Ga", "Ga", "Ga", "Ru", "Ru", "Ru", "Ru", "Ru", "Ru", "Ru", "Ru", "Ru", "Ru", "Ru", "Ru", "Ga", "Ga", "Ga", "Ga", "Ga", "Ga", "As", "Ga", "Ru", "Ru", "Ru", "Ru", "As", "As", "As", "As", "As", "As", "Al", "Al", "Al", "Al", "Al", "Al", "As", "As", "As", "As", "As", "As", "Al", "Al", "Al", "Al", "Al", "Al", "As", "As", "As", "As", "As", "As", "Al", "Al", "Al", "Al", "Al", "Al", "As", "As", "As", "As", "As", "As", "Al", "Al", "Al", "Al", "Al", "Al", "As", "As", "As", "As", "As", "As", "Al", "Al", "Al", "Al", "Al", "Al", "As", "As", "As", "As", "As", "As", "Al", "Al", "Al", "Al", "Al", "Al", "As", "As", "As", "As", "As", "As", "Al", "Al", "Al", "Al", "Al", "Al", "As", "As", "As", "As", "As", "As", "Al", "Al", "Al", "Al", "Al", "Al", "Ga", "Ga", "Ru", "Ru", "Ru", "Ru", "Ga", "Ga", "Ga", "Ga", "Ga", "Ga", "Ru", "Ru", "Ru", "Ru", "Ga", "Ga", "Ru", "Ru", "Ru", "Ru", "Ga", "Ga", "Ru", "Ru", "Ru", "Ru", "Ga", "Ga", "Ga", "Ga", "Ga", "Ga", "Ru", "Ga", "Ru", "Ga", "Ru", "Ga", "Ru", "Ga", "Ru", "Ga", "Ru", "Ga", "Ru", "Ga", "Ru", "Ga", "Ru", "Ga", "Ru", "Ga", "Ru", "Ga", "Ru", "Ga", "Ru", "Ga", "Ru", "Ga", "Ru", "Ga", "Ru", "Ga", "Ru", "Ga", "Ru", "Ga", "Ru", "Ga", "Ru", "Ga", "Ru", "Ga", "Ru", "Ga", "Ru", "Ga", "Ru", "Ga"], "cartesian_positions_angstrom": [[3.977, 4.017, -15.841], [0.03, 4.017, -15.841], [4.018, 7.016, -15.727], [8.016, 7.016, -15.727], [4.018, 1.012, -15.724], [8.017, 1.012, -15.724], [4.004, 10.03, -15.651], [8.03, 10.03, -15.651], [2.004, 2.512, -15.779], [2.003, 5.519, -15.776], [6.017, 2.546, -15.741], [6.017, 5.482, -15.736], [6.018, 11.519, -15.657], [6.018, 8.546, -15.663], [2.004, 11.53, -15.646], [2.004, 8.535, -15.653], [4.06, 2.512, -13.616], [4.056, 5.518, -13.617], [7.978, 5.517, -13.617], [7.974, 2.512, -13.616], [2.004, 1.031, -13.654], [2.004, 7.002, -13.655], [6.017, 0.922, -13.629], [6.017, 7.103, -13.632], [2.004, 10.031, -13.579], [6.018, 10.033, -13.561], [6.017, 4.02, -13.634], [2.004, 4.015, -13.487], [0.018, 8.483, -13.122], [3.99, 8.483, -13.122], [3.987, 11.589, -13.122], [0.021, 11.589, -13.122], [4.007, 1.455, -11.43], [4.007, 6.574, -11.432], [8.027, 6.574, -11.432], [8.028, 1.456, -11.43], [8.024, 10.036, -11.228], [4.013, 10.035, -11.228], [6.018, 6.178, -10.021], [6.018, 1.85, -10.02], [2.004, 6.174, -10.02], [2.004, 1.855, -10.018], [6.019, 10.035, -9.808], [2.005, 10.034, -9.81], [6.019, 4.014, -8.75], [2.005, 4.014, -8.745], [6.019, 8.028, -8.425], [6.019, 12.041, -8.424], [2.006, 8.027, -8.427], [2.006, 12.042, -8.426], [4.014, 4.014, -7.242], [8.024, 4.014, -7.242], [8.027, 8.015, -7.03], [4.012, 8.015, -7.03], [4.012, 0.013, -7.03], [8.027, 0.013, -7.03], [4.013, 2.062, -5.701], [4.013, 5.967, -5.701], [4.014, 10.034, -5.648], [8.027, 2.062, -5.701], [8.027, 5.967, -5.701], [8.027, 10.034, -5.648], [6.021, 10.034, -4.257], [6.021, 2.007, -4.257], [6.021, 6.021, -4.257], [2.007, 10.034, -4.257], [2.007, 2.007, -4.257], [2.007, 6.021, -4.257], [6.021, 0.0, -2.838], [6.021, 4.014, -2.838], [6.021, 8.028, -2.838], [2.007, 12.041, -2.838], [2.007, 4.014, -2.838], [2.007, 8.028, -2.838], [0.0, 8.028, -1.419], [0.0, 0.0, -1.419], [0.0, 4.014, -1.419], [4.014, 8.028, -1.419], [4.014, 0.0, -1.419], [4.014, 4.014, -1.419], [0.0, 10.034, 0.0], [0.0, 2.007, 0.0], [0.0, 6.021, 0.0], [4.014, 10.034, 0.0], [4.014, 2.007, 0.0], [4.014, 6.021, 0.0], [2.007, 6.021, 1.419], [2.007, 10.034, 1.419], [2.007, 2.007, 1.419], [6.021, 6.021, 1.419], [6.021, 10.034, 1.419], [6.021, 2.007, 1.419], [2.007, 8.028, 2.838], [2.007, 0.0, 2.838], [2.007, 4.014, 2.838], [6.021, 8.028, 2.838], [6.021, 0.0, 2.838], [6.021, 4.014, 2.838], [4.014, 4.014, 4.257], [4.014, 8.028, 4.257], [4.014, 0.0, 4.257], [8.028, 4.014, 4.257], [8.028, 8.028, 4.257], [8.028, 0.0, 4.257], [4.014, 6.022, 5.638], [4.014, 10.033, 5.64], [4.013, 2.006, 5.746], [8.028, 6.022, 5.638], [8.027, 10.033, 5.64], [8.027, 2.006, 5.746], [2.007, 10.004, 7.044], [6.021, 6.049, 7.041], [2.007, 6.049, 7.042], [6.021, 10.004, 7.045], [2.006, 2.005, 7.216], [6.02, 2.006, 7.216], [2.006, 8.026, 8.473], [6.02, 8.026, 8.472], [2.006, 4.139, 8.58], [6.02, 4.141, 8.58], [6.02, 11.913, 8.586], [2.006, 11.911, 8.586], [4.013, 8.026, 9.975], [8.027, 8.026, 9.975], [8.027, 4.768, 10.047], [4.012, 4.768, 10.047], [8.026, 11.271, 10.051], [4.014, 11.271, 10.051], [8.027, 1.994, 10.41], [4.011, 1.994, 10.41], [0.011, 6.476, 11.99], [3.999, 6.476, 11.99], [4.024, 9.566, 11.998], [8.014, 9.566, 11.998], [2.005, 8.041, 12.121], [6.019, 8.014, 12.122], [6.019, 5.034, 12.195], [2.005, 11.01, 12.201], [2.005, 5.005, 12.206], [6.019, 11.035, 12.211], [4.023, 3.519, 12.303], [8.014, 3.519, 12.303], [0.007, 0.48, 12.312], [4.002, 0.48, 12.312], [2.005, 2.009, 12.391], [6.019, 1.987, 12.391], [2.005, 6.54, 14.332], [6.019, 6.538, 14.328], [2.005, 9.512, 14.34], [6.019, 9.513, 14.343], [4.012, 8.025, 14.264], [8.025, 8.026, 14.264], [2.005, 3.526, 14.458], [6.019, 3.526, 14.458], [2.005, 0.473, 14.462], [6.019, 0.472, 14.464], [8.026, 5.05, 14.384], [4.012, 5.05, 14.384], [4.011, 10.995, 14.393], [8.026, 10.995, 14.393], [4.012, 1.999, 14.462], [8.026, 1.999, 14.462], [8.023, 6.537, 16.502], [2.005, 5.043, 16.544], [4.015, 6.537, 16.502], [6.019, 5.041, 16.546], [8.027, 9.519, 16.514], [2.005, 8.028, 16.517], [4.012, 9.519, 16.514], [6.019, 8.031, 16.519], [8.025, 0.486, 16.577], [2.005, 11.009, 16.566], [4.014, 0.486, 16.577], [6.019, 11.007, 16.573], [8.025, 3.512, 16.572], [2.005, 1.994, 16.585], [4.013, 3.512, 16.572], [6.019, 1.995, 16.587], [6.019, 6.53, 18.691], [8.027, 5.032, 18.686], [2.005, 6.531, 18.687], [4.011, 5.032, 18.686], [6.019, 9.529, 18.722], [8.026, 8.042, 18.693], [2.005, 9.532, 18.716], [4.012, 8.042, 18.693], [6.019, 0.485, 18.742], [8.025, 11.021, 18.741], [2.006, 0.482, 18.736], [4.014, 11.021, 18.741], [6.019, 3.512, 18.715], [8.026, 1.983, 18.724], [2.005, 3.513, 18.709], [4.012, 1.983, 18.724], [4.005, 6.535, 20.828], [6.019, 5.025, 20.831], [8.034, 6.534, 20.828], [2.006, 5.024, 20.845], [4.013, 9.526, 20.936], [6.019, 8.036, 20.869], [8.026, 9.526, 20.936], [2.006, 8.041, 20.862], [4.012, 0.5, 20.946], [6.02, 11.031, 20.892], [8.026, 0.5, 20.946], [2.006, 11.03, 20.881], [4.006, 3.506, 20.83], [6.02, 1.991, 20.883], [8.033, 3.506, 20.83], [2.006, 1.988, 20.875]]}}, {"contact_face": "(110)", "contact_strains_percent": [0.4, -5.3], "area_angstrom2": 48.3, "formula": "Al28As24Ga29Ru27", "electron_barrier_eV": 0.74, "hole_barrier_eV": 1.25, "interface_energy_J_per_m2": 0.91, "rough_electron_barriers_at_the_semiconductors_upper_and_lower_faces_from_the_field_in_its_middle_eV": [0.52, 0.96], "k_mesh": [6, 4, 1], "largest_force_eV_per_angstrom": 0.075, "relaxation_settled": true, "thickest_mixed_layer_angstrom": 0.3, "contact_atoms": 56, "contact_atoms_over_3.6_angstrom_from_the_semiconductors": 40, "structure_from_the_learned_potential": {"lattice_angstrom": [[4.014, 4.014, 0.0], [-8.028, 4.014, 0.0], [-2.54, 2.499, 40.463]], "species": ["Ga", "Ga", "Ru", "Ga", "Ru", "Ga", "Ru", "Ru", "Ga", "Ga", "Ru", "Ru", "Ga", "Ru", "Ga", "Ru", "Al", "Al", "Al", "Al", "As", "As", "As", "Al", "Al", "Al", "As", "As", "As", "Al", "Al", "Al", "As", "As", "As", "Al", "Al", "Al", "As", "As", "As", "Al", "Al", "Al", "As", "As", "As", "Al", "Al", "Al", "As", "As", "As", "Al", "Al", "Al", "As", "As", "As", "Al", "Al", "Al", "As", "As", "As", "Al", "Ga", "Al", "Al", "Ru", "Ga", "Ga", "Ru", "Ru", "Ga", "Ga", "Ga", "Ga", "Ru", "Ru", "Ru", "Ru", "Ga", "Ga", "Ru", "Ga", "Ru", "Ga", "Ru", "Ga", "Ru", "Ga", "Ru", "Ga", "Ru", "Ga", "Ru", "Ga", "Ru", "Ga", "Ru", "Ga", "Ru", "Ga", "Ru", "Ga", "Ru", "Ga"], "cartesian_positions_angstrom": [[-5.483, 5.521, -14.562], [-2.507, 2.477, -14.568], [0.018, 1.991, -14.586], [-0.482, 4.504, -14.537], [-5.001, 3.015, -14.561], [-3.494, 7.507, -14.531], [2.025, 4.0, -14.533], [-2.989, 4.981, -14.561], [-1.99, 6.004, -12.46], [1.005, 3.038, -12.384], [-6.494, 4.589, -12.378], [-1.493, 3.407, -12.376], [-0.97, 0.946, -12.379], [0.476, 5.537, -12.242], [-3.995, 4.0, -12.282], [-4.453, 6.476, -12.237], [-3.21, 7.404, -10.419], [-0.753, 4.603, -10.416], [-2.287, 2.133, -10.194], [-5.715, 5.887, -10.194], [2.008, 4.008, -8.713], [-1.984, 3.944, -8.461], [-6.043, 4.091, -8.451], [0.08, 3.962, -7.126], [3.933, 4.066, -7.121], [-4.012, 4.009, -7.07], [-4.022, 6.046, -5.702], [-0.001, 2.009, -5.656], [-4.004, 1.977, -5.7], [-2.007, 2.007, -4.257], [-2.007, 6.021, -4.257], [2.007, 2.007, -4.257], [-2.007, 4.014, -2.838], [-6.021, 4.014, -2.838], [2.007, 4.014, -2.838], [0.0, 0.0, -1.419], [0.0, 4.014, -1.419], [-4.014, 4.014, -1.419], [0.0, 2.007, 0.0], [-4.014, 2.007, 0.0], [-4.014, 6.021, 0.0], [-2.007, 6.021, 1.419], [2.007, 2.007, 1.419], [-2.007, 2.007, 1.419], [-6.021, 4.014, 2.838], [2.007, 4.014, 2.838], [-2.007, 4.014, 2.838], [0.0, 4.014, 4.257], [-4.014, 4.014, 4.257], [0.0, 0.0, 4.257], [-4.017, 2.008, 5.687], [-4.015, 6.02, 5.696], [0.005, 2.005, 5.686], [-2.006, 2.009, 7.078], [-6.023, 6.014, 7.103], [-2.005, 6.027, 7.1], [-1.991, 4.003, 8.525], [1.995, 4.027, 8.524], [-6.021, 4.012, 8.555], [-3.983, 4.04, 9.927], [3.982, 3.994, 9.932], [0.003, 4.013, 9.946], [-4.003, 6.021, 11.414], [0.036, 1.983, 11.421], [-4.036, 2.029, 11.42], [-2.083, 6.664, 12.832], [-5.909, 5.379, 12.832], [-2.001, 1.99, 13.02], [-0.015, 4.001, 13.136], [-6.027, 3.998, 14.864], [-3.588, 3.503, 15.044], [-0.451, 0.454, 15.049], [1.136, 4.886, 15.052], [-1.156, 3.111, 15.058], [1.499, 2.464, 15.142], [-1.552, 5.534, 15.148], [-3.039, 6.992, 17.151], [-5.02, 5.016, 17.158], [-4.543, 2.509, 17.214], [0.495, 1.468, 17.216], [-2.538, 4.498, 17.283], [2.504, 3.492, 17.283], [-0.016, 3.997, 17.245], [-2.022, 1.989, 17.255], [-4.029, 6.002, 19.376], [-3.536, 3.491, 19.422], [0.981, 5.003, 19.402], [1.489, 2.482, 19.41], [-6.036, 3.994, 19.382], [-1.521, 5.506, 19.406], [-1.012, 2.985, 19.405], [-0.51, 0.483, 19.421], [2.493, 3.494, 21.573], [-5.031, 4.997, 21.561], [-4.533, 2.487, 21.571], [-0.014, 3.992, 21.582], [0.489, 1.482, 21.571], [-3.028, 7.0, 21.558], [-2.521, 4.495, 21.57], [-2.022, 1.987, 21.578], [0.992, 4.999, 23.755], [1.491, 2.485, 23.727], [-6.037, 3.986, 23.742], [-1.517, 5.497, 23.738], [-1.018, 2.987, 23.748], [-0.515, 0.478, 23.747], [-4.027, 5.998, 23.74], [-3.53, 3.488, 23.735]]}, "structure_relaxed_in_r2scan": {"lattice_angstrom": [[4.014, 4.014, 0.0], [-8.028, 4.014, 0.0], [-2.542, 2.501, 40.441]], "species": ["Ga", "Ga", "Ru", "Ga", "Ru", "Ga", "Ru", "Ru", "Ga", "Ga", "Ru", "Ru", "Ga", "Ru", "Ga", "Ru", "Al", "Al", "Al", "Al", "As", "As", "As", "Al", "Al", "Al", "As", "As", "As", "Al", "Al", "Al", "As", "As", "As", "Al", "Al", "Al", "As", "As", "As", "Al", "Al", "Al", "As", "As", "As", "Al", "Al", "Al", "As", "As", "As", "Al", "Al", "Al", "As", "As", "As", "Al", "Al", "Al", "As", "As", "As", "Al", "Ga", "Al", "Al", "Ru", "Ga", "Ga", "Ru", "Ru", "Ga", "Ga", "Ga", "Ga", "Ru", "Ru", "Ru", "Ru", "Ga", "Ga", "Ru", "Ga", "Ru", "Ga", "Ru", "Ga", "Ru", "Ga", "Ru", "Ga", "Ru", "Ga", "Ru", "Ga", "Ru", "Ga", "Ru", "Ga", "Ru", "Ga", "Ru", "Ga", "Ru", "Ga"], "cartesian_positions_angstrom": [[-5.483, 5.523, -14.546], [-2.507, 2.478, -14.55], [0.017, 1.994, -14.583], [-0.487, 4.502, -14.504], [-4.995, 3.016, -14.556], [-3.491, 7.51, -14.5], [2.026, 4.002, -14.53], [-2.995, 4.981, -14.56], [-1.989, 6.005, -12.448], [1.001, 3.052, -12.362], [-6.495, 4.605, -12.378], [-1.497, 3.393, -12.373], [-0.966, 0.935, -12.356], [0.478, 5.549, -12.231], [-3.996, 4.002, -12.252], [-4.459, 6.469, -12.23], [-3.192, 7.394, -10.43], [-0.776, 4.613, -10.427], [-2.279, 2.141, -10.195], [-5.724, 5.877, -10.197], [2.007, 4.009, -8.705], [-1.983, 3.935, -8.447], [-6.041, 4.095, -8.442], [0.076, 3.96, -7.117], [3.937, 4.065, -7.117], [-4.011, 4.012, -7.068], [-4.022, 6.046, -5.692], [0.0, 2.006, -5.645], [-4.004, 1.98, -5.692], [-2.007, 2.007, -4.257], [-2.007, 6.021, -4.257], [2.007, 2.007, -4.257], [-2.007, 4.014, -2.838], [-6.021, 4.014, -2.838], [2.007, 4.014, -2.838], [0.0, 0.0, -1.419], [0.0, 4.014, -1.419], [-4.014, 4.014, -1.419], [0.0, 2.007, 0.0], [-4.014, 2.007, 0.0], [-4.014, 6.021, 0.0], [-2.007, 6.021, 1.419], [2.007, 2.007, 1.419], [-2.007, 2.007, 1.419], [-6.021, 4.014, 2.838], [2.007, 4.014, 2.838], [-2.007, 4.014, 2.838], [0.0, 4.014, 4.257], [-4.014, 4.014, 4.257], [0.0, 0.0, 4.257], [-4.014, 2.007, 5.678], [-4.015, 6.021, 5.686], [-0.001, 2.007, 5.678], [-2.008, 2.006, 7.093], [-6.027, 6.02, 7.104], [-2.003, 6.027, 7.101], [-1.999, 4.01, 8.516], [1.994, 4.021, 8.525], [-6.024, 4.016, 8.531], [-3.999, 4.046, 9.928], [3.995, 3.987, 9.938], [-0.006, 4.015, 9.948], [-4.008, 6.018, 11.406], [0.003, 1.982, 11.407], [-4.024, 2.039, 11.404], [-2.087, 6.628, 12.84], [-5.914, 5.387, 12.849], [-2.012, 1.99, 13.03], [-0.009, 3.993, 13.167], [-6.028, 3.989, 14.872], [-3.578, 3.504, 15.039], [-0.463, 0.457, 15.037], [1.122, 4.899, 15.058], [-1.146, 3.096, 15.061], [1.518, 2.479, 15.135], [-1.568, 5.515, 15.146], [-3.039, 6.98, 17.137], [-5.019, 5.019, 17.141], [-4.546, 2.522, 17.195], [0.504, 1.449, 17.189], [-2.544, 4.499, 17.322], [2.512, 3.486, 17.313], [-0.015, 3.994, 17.23], [-2.019, 1.988, 17.247], [-4.031, 6.001, 19.378], [-3.538, 3.483, 19.422], [0.978, 5.004, 19.41], [1.485, 2.478, 19.402], [-6.038, 3.992, 19.368], [-1.514, 5.509, 19.403], [-1.005, 2.986, 19.413], [-0.508, 0.49, 19.414], [2.488, 3.496, 21.574], [-5.03, 4.995, 21.555], [-4.539, 2.49, 21.575], [-0.013, 3.994, 21.578], [0.493, 1.478, 21.57], [-3.031, 7.001, 21.55], [-2.518, 4.494, 21.57], [-2.022, 1.988, 21.57], [0.992, 5.006, 23.753], [1.489, 2.487, 23.72], [-6.042, 3.984, 23.74], [-1.518, 5.496, 23.735], [-1.016, 2.985, 23.739], [-0.517, 0.481, 23.745], [-4.031, 6.0, 23.724], [-3.529, 3.492, 23.73]]}}], "notes_on_the_results": {"notes": ["in 1 of its 3 cells the two crystals have mixed, so the interface isn't abrupt: the barrier there is that of the mixed layer found, and not of the contact's own crystal and face, and the interface energy includes the heat of that reaction, as far as this thin cell and short search let it go", "the search could add or remove atoms at the chemical potentials given, as if from a reservoir, and the interface energy includes what that gained; had the two crystals been their only source, with pure elements left over, the same cells would give 1.16 J/m², or less if those elements reacted in turn"]}, "run_times": ["structure search with the learned potential PET-MAD, 6 runs (108 to 210 atoms): 443 to 812 s each on 16 vCPUs (AMD EPYC, Intel Xeon).", "r²SCAN relaxation in our DFT code, 2 runs (108 to 147 atoms): 131 to 150 s each on 16 vCPUs (AMD EPYC).", "r²SCAN single point in our DFT code (147 atoms): 1,720 s on 16 vCPUs (Intel Xeon).", "r²SCAN relaxation in our DFT code (210 atoms): 232 s on 60 vCPUs (AMD EPYC).", "r²SCAN single point in our DFT code (210 atoms): 151 s on 60 vCPUs (AMD EPYC).", "r²SCAN single point in our DFT code (108 atoms): 281 s on 16 vCPUs (AMD EPYC)."]}